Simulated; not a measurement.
{"material": "Re on 4H-SiC(0001)", "family": "contacts to silicon carbide", "design": {"semiconductor": "4H-SiC", "face": "(0001)", "contact": "Re"}, "name": "Re on 4H-SiC(0001)", "semiconductor": "4H-SiC", "semiconductor_face": "(0001)", "contact": "Re", "contact_structure": "hcp", "contact_space_group": "P6_3/mmc", "spin": "none, so any magnetic order is left out", "terminating_element": null, "segregated_element": null, "method": "Periodic cells of alternating semiconductor and contact, each with two interfaces and its own orientation of the contact, which takes the strain. The learned potential PET-MAD chose each cell's endings and arrangement. Our DFT code then relaxed all but the semiconductor's middle in r²SCAN (PAW, 480 eV). A barrier joins r²SCAN's Fermi level to the bulk's HSE06 band edges through the electrostatic potential in that middle, with spin–orbit coupling in the valence edge. It is the named face's, and the interface energy is the mean of that face's and the opposite one's. The interface energy is against the bulk semiconductor and the strained contact, whose strain energy is the learned potential's, at the chemical potentials given, which are in the middle of any range that is left free, and against the pure element for any added atoms. That with no reservoir has each cell at the potentials that favour it least, of those that the two crystals allow. A relaxation has settled once its forces are under 0.12 eV/Å and the next step promises under 0.03 eV, or once they are under 0.35 eV/Å and two steps have gained under 0.03 eV.", "check_against_measurements": {"summary": "This method failed its comparison with measurements on such contacts. Against 8 published barriers of cleanly laid or reacted contacts on bare 6H-SiC, it was 0.39 eV off (root mean square), and 0.18 eV too high on average. Seven more, on oxygen-covered 3C-SiC, were 0.71 eV too low. Over all 15, the difference between two contacts was 0.51 eV off, which is worse than the 0.41 eV of predicting none, and had the right sign in only 12 of 23 pairs that differ by 0.2 eV or more. Most compounds, and interface energies, are unchecked. The calculated gaps are 0.11 to 0.14 eV under the measured ones in Hara's thesis (Kyoto University). So these values are this method's, and aren't known to be a real contact's.", "properties": {}}, "notes": ["on this polar face the barrier is rough, as the potential's slope in the semiconductor's middle is followed in a straight line to the face", "every interface is clean and at 0 K; the search lets the outer 3 to 4 Å of each crystal mix, which for a reactive metal can take up most or all of the contact, as that may be only 11 Å thick", "the search is short and can miss the lowest arrangement, and the barriers have no image lowering or band bending", "the k-mesh is shifted to leave out the zone's centre, so states at a band's very edge aren't sampled; a negative barrier means that the Fermi level lies in the band, and its size is rough", "VASP supplied the band edges' small steps from the k-mesh to the true extrema, and the spin–orbit shift", "the search could add or remove outer atoms, so the element that meets the contact needn't be the one that usually ends this face"], "electron_barrier_eV": 1.59, "hole_barrier_eV": 1.55, "hse06_band_gap_eV": 3.14, "interface_energy_J_per_m2": 1.84, "interface_energy_with_no_reservoir_J_per_m2": 2.17, "values_are": "means over the cells", "cells_without_a_result": 0, "barrier_standard_error_eV": 0.16, "barrier_standard_error_is": "from these cells' scatter", "chemical_potentials_against_the_elements_eV": {"Si": -0.36, "C": -0.36, "Re": 0.0}, "cells": [{"contact_face": "(10-11)", "contact_strains_percent": [2.7, 0.0], "area_angstrom2": 57.4, "formula": "C65Re56Si70", "electron_barrier_eV": 1.64, "hole_barrier_eV": 1.49, "interface_energy_J_per_m2": 1.7, "rough_electron_barrier_at_the_opposite_face_eV": 1.04, "k_mesh": [6, 4, 1], "largest_force_eV_per_angstrom": 0.116, "relaxation_settled": true, "thickest_mixed_layer_angstrom": 0.0, "contact_atoms": 56, "contact_atoms_over_3.6_angstrom_from_the_semiconductors": 35, "structure_from_the_learned_potential": {"lattice_angstrom": [[0.0, 5.327, 0.0], [-10.765, -2.664, 0.0], [-3.253, -1.819, 39.298]], "species": ["Re", "Re", "Re", "Re", "Re", "Re", "Re", "Re", "Re", "Re", "Re", "Re", "Re", "Re", "Re", "Re", "Si", "Si", "Si", "Si", "Si", "Si", "Si", "C", "C", "C", "C", "C", "C", "C", "Si", "Si", "Si", "Si", "Si", "Si", "Si", "C", "C", "C", "C", "C", "C", "C", "Si", "Si", "Si", "Si", "Si", "Si", "Si", "C", "C", "C", "C", "C", "C", "C", "Si", "Si", "Si", "Si", "Si", "Si", "Si", "C", "C", "C", "C", "C", "C", "C", "Si", "Si", "Si", "Si", "Si", "Si", "Si", "C", "C", "C", "C", "C", "C", "C", "Si", "Si", "Si", "Si", "Si", "Si", "Si", "C", "C", "C", "C", "C", "C", "C", "Si", "Si", "Si", "Si", "Si", "Si", "Si", "C", "C", "C", "C", "C", "C", "C", "Si", "Si", "Si", "Si", "Si", "Si", "Si", "C", "C", "C", "C", "C", "C", "C", "Si", "Si", "Si", "Si", "Si", "Si", "Si", "C", "C", "C", "C", "C", "C", "C", "Si", "Si", "Si", "Si", "Si", "Si", "Si", "C", "C", "Re", "Re", "Re", "Re", "Re", "Re", "Re", "Re", "Re", "Re", "Re", "Re", "Re", "Re", "Re", "Re", "Re", "Re", "Re", "Re", "Re", "Re", "Re", "Re", "Re", "Re", "Re", "Re", "Re", "Re", "Re", "Re", "Re", "Re", "Re", "Re", "Re", "Re", "Re", "Re"], "cartesian_positions_angstrom": [[-2.558, 0.458, -16.291], [-10.63, -1.574, -16.285], [-5.25, -0.185, -16.286], [-7.945, -0.856, -16.272], [-4.535, 2.477, -15.97], [-7.215, 1.858, -15.912], [-1.852, 3.118, -15.912], [-9.927, 1.176, -15.818], [-3.653, 4.305, -14.237], [-8.987, 3.069, -14.125], [-0.988, 4.948, -14.107], [-6.277, 3.725, -14.07], [-5.531, 1.052, -13.97], [-0.189, 2.249, -13.94], [-8.189, 0.389, -13.934], [-2.931, 1.635, -13.911], [-4.587, 2.75, -12.422], [-7.488, 2.32, -12.396], [-1.722, 3.053, -12.324], [-2.793, -0.002, -12.22], [-10.58, -2.38, -12.205], [-6.465, -0.142, -12.172], [-9.393, -0.283, -12.116], [-4.614, 2.673, -10.482], [-7.668, 2.601, -10.466], [-1.56, 2.728, -10.412], [-3.054, 0.026, -10.369], [-10.748, -2.644, -10.348], [-6.183, -0.045, -10.348], [-9.255, -0.033, -10.297], [-3.081, 1.813, -9.796], [-6.136, 1.76, -9.794], [-4.605, -0.9, -9.792], [-9.21, 1.765, -9.761], [-7.705, -0.953, -9.741], [-1.526, 4.462, -9.724], [-0.047, 1.796, -9.716], [-6.143, 1.768, -7.905], [-3.082, 1.786, -7.901], [-4.61, -0.895, -7.903], [-9.22, 1.774, -7.879], [-7.694, -0.916, -7.87], [-1.532, 4.45, -7.857], [-0.022, 1.782, -7.849], [-4.609, 0.884, -7.256], [-7.682, 0.878, -7.249], [-6.144, 3.539, -7.245], [-3.076, 3.553, -7.241], [-9.237, -1.781, -7.228], [-1.553, 0.897, -7.224], [-10.763, 0.894, -7.223], [-1.544, 0.892, -5.343], [-9.23, -1.778, -5.346], [-10.764, 0.891, -5.343], [-6.148, 3.546, -5.357], [-7.686, 0.885, -5.36], [-3.076, 3.551, -5.354], [-4.612, 0.885, -5.363], [-10.767, -0.887, -4.718], [-7.687, -0.891, -4.724], [-9.224, 1.774, -4.719], [-4.614, -0.889, -4.723], [-6.149, 1.772, -4.724], [-1.54, 4.441, -4.719], [-3.08, 1.776, -4.72], [-10.765, -0.888, -2.836], [-7.69, -0.888, -2.836], [-9.227, 1.776, -2.836], [-4.614, -0.888, -2.836], [-6.152, 1.776, -2.836], [-1.538, 4.44, -2.836], [-3.076, 1.776, -2.836], [-9.227, 0.0, -2.205], [-6.152, 0.0, -2.205], [-7.69, 2.664, -2.205], [-3.076, 0.0, -2.205], [-4.614, 2.664, -2.205], [0.0, 0.0, -2.205], [-1.538, 2.664, -2.205], [-9.227, 0.0, -0.312], [-6.152, 0.0, -0.312], [-7.69, 2.664, -0.312], [-3.076, 0.0, -0.312], [-4.614, 2.664, -0.312], [0.0, 0.0, -0.312], [-1.538, 2.664, -0.312], [-10.765, -0.888, 0.312], [-7.69, -0.888, 0.312], [-9.227, 1.776, 0.312], [-4.614, -0.888, 0.312], [-6.152, 1.776, 0.312], [-1.538, 4.44, 0.312], [-3.076, 1.776, 0.312], [-10.765, -0.888, 2.199], [-7.69, -0.888, 2.199], [-9.227, 1.776, 2.199], [-4.614, -0.888, 2.199], [-6.152, 1.776, 2.199], [-1.538, 4.44, 2.199], [-3.076, 1.776, 2.199], [-1.538, 0.888, 2.83], [-9.227, -1.776, 2.83], [-10.765, 0.888, 2.83], [-6.152, 3.552, 2.83], [-7.69, 0.888, 2.83], [-3.076, 3.552, 2.83], [-4.614, 0.888, 2.83], [-1.54, 0.892, 4.722], [-9.223, -1.771, 4.721], [-10.768, 0.896, 4.722], [-6.147, 3.55, 4.732], [-7.685, 0.889, 4.724], [-3.08, 3.55, 4.73], [-4.612, 0.884, 4.728], [-10.763, -0.881, 5.333], [-7.684, -0.885, 5.351], [-9.224, 1.779, 5.343], [-4.614, -0.888, 5.367], [-6.146, 1.772, 5.355], [-1.546, 4.445, 5.346], [-3.078, 1.773, 5.354], [-10.764, -0.876, 7.21], [-9.221, 1.78, 7.228], [-7.681, -0.885, 7.242], [-6.139, 1.767, 7.245], [-1.555, 4.45, 7.239], [-3.078, 1.771, 7.248], [-4.613, -0.887, 7.273], [-0.004, 0.015, 7.822], [-1.538, 2.664, 7.85], [-9.226, -0.002, 7.857], [-7.67, 2.662, 7.863], [-4.611, 2.657, 7.893], [-6.154, -0.0, 7.903], [-3.086, 0.011, 7.904], [-0.01, 0.019, 9.694], [-1.533, 2.673, 9.723], [-7.664, 2.651, 9.741], [-9.232, 0.01, 9.753], [-4.601, 2.654, 9.778], [-6.159, 0.005, 9.818], [-3.073, 0.021, 9.867], [-9.232, 1.808, 10.29], [-1.509, 4.427, 10.328], [-7.703, -0.915, 10.416], [-0.011, 1.804, 10.405], [-4.635, -0.926, 10.439], [-3.063, 1.838, 10.49], [-6.143, 1.784, 10.517], [-9.464, 2.161, 12.126], [-1.571, 4.215, 12.284], [-3.354, -0.04, 12.598], [-6.028, -0.658, 12.61], [-0.468, 0.656, 12.703], [-8.632, -1.322, 12.769], [-5.296, 1.909, 12.922], [-2.585, 2.485, 12.927], [-10.59, 0.562, 12.961], [-7.887, 1.233, 13.041], [-4.322, 3.812, 14.578], [-6.992, 3.18, 14.664], [-1.637, 4.442, 14.65], [-9.713, 2.52, 14.794], [-3.591, 1.097, 14.997], [-6.254, 0.503, 15.042], [-0.902, 1.774, 15.013], [-8.96, -0.161, 15.073], [-10.759, 1.016, 16.782], [-2.681, 3.046, 16.752], [-5.336, 2.37, 16.766], [-8.016, 1.696, 16.798], [-10.031, -1.663, 17.157], [-1.949, 0.335, 17.09], [-4.631, -0.336, 17.098], [-7.326, -0.998, 17.132], [-1.036, 2.23, 18.856], [-3.706, 1.557, 18.847], [-6.388, 0.896, 18.847], [-9.098, 0.244, 18.861], [-0.326, 4.891, 19.225], [-2.996, 4.214, 19.207], [-5.68, 3.542, 19.203], [-8.387, 2.888, 19.214], [-2.084, 0.792, 20.974], [-4.756, 0.1, 20.94], [-7.442, -0.572, 20.917], [-10.153, -1.209, 20.941], [-1.362, 3.407, 21.292], [-4.044, 2.736, 21.295], [-6.734, 2.086, 21.286], [-9.443, 1.433, 21.283]]}, "structure_relaxed_in_r2scan": {"lattice_angstrom": [[0.0, 5.327, 0.0], [-10.765, -2.664, 0.0], [-3.313, -1.917, 39.351]], "species": ["Re", "Re", "Re", "Re", "Re", "Re", "Re", "Re", "Re", "Re", "Re", "Re", "Re", "Re", "Re", "Re", "Si", "Si", "Si", "Si", "Si", "Si", "Si", "C", "C", "C", "C", "C", "C", "C", "Si", "Si", "Si", "Si", "Si", "Si", "Si", "C", "C", "C", "C", "C", "C", "C", "Si", "Si", "Si", "Si", "Si", "Si", "Si", "C", "C", "C", "C", "C", "C", "C", "Si", "Si", "Si", "Si", "Si", "Si", "Si", "C", "C", "C", "C", "C", "C", "C", "Si", "Si", "Si", "Si", "Si", "Si", "Si", "C", "C", "C", "C", "C", "C", "C", "Si", "Si", "Si", "Si", "Si", "Si", "Si", "C", "C", "C", "C", "C", "C", "C", "Si", "Si", "Si", "Si", "Si", "Si", "Si", "C", "C", "C", "C", "C", "C", "C", "Si", "Si", "Si", "Si", "Si", "Si", "Si", "C", "C", "C", "C", "C", "C", "C", "Si", "Si", "Si", "Si", "Si", "Si", "Si", "C", "C", "C", "C", "C", "C", "C", "Si", "Si", "Si", "Si", "Si", "Si", "Si", "C", "C", "Re", "Re", "Re", "Re", "Re", "Re", "Re", "Re", "Re", "Re", "Re", "Re", "Re", "Re", "Re", "Re", "Re", "Re", "Re", "Re", "Re", "Re", "Re", "Re", "Re", "Re", "Re", "Re", "Re", "Re", "Re", "Re", "Re", "Re", "Re", "Re", "Re", "Re", "Re", "Re"], "cartesian_positions_angstrom": [[-2.571, 0.497, -16.249], [-10.652, -1.527, -16.243], [-5.274, -0.159, -16.227], [-7.958, -0.831, -16.218], [-4.531, 2.469, -15.985], [-7.23, 1.862, -15.914], [-1.858, 3.15, -15.899], [-9.94, 1.205, -15.853], [-3.641, 4.31, -14.205], [-9.001, 3.036, -14.122], [-0.984, 4.965, -14.103], [-6.286, 3.717, -14.082], [-5.551, 1.054, -13.963], [-0.17, 2.27, -13.933], [-8.209, 0.357, -13.947], [-2.915, 1.634, -13.913], [-4.584, 2.76, -12.422], [-7.495, 2.333, -12.401], [-1.72, 3.065, -12.326], [-2.834, 0.028, -12.208], [-10.586, -2.379, -12.208], [-6.448, -0.14, -12.176], [-9.371, -0.311, -12.101], [-4.61, 2.678, -10.477], [-7.659, 2.596, -10.462], [-1.558, 2.746, -10.407], [-3.052, 0.032, -10.357], [-10.739, -2.63, -10.351], [-6.182, -0.044, -10.346], [-9.248, -0.042, -10.289], [-3.079, 1.825, -9.799], [-6.13, 1.761, -9.796], [-4.607, -0.9, -9.792], [-9.204, 1.764, -9.771], [-7.694, -0.956, -9.74], [-1.523, 4.475, -9.726], [-0.044, 1.804, -9.721], [-6.141, 1.771, -7.898], [-3.082, 1.791, -7.893], [-4.608, -0.89, -7.895], [-9.219, 1.772, -7.879], [-7.695, -0.917, -7.864], [-1.532, 4.458, -7.852], [-0.022, 1.786, -7.846], [-4.61, 0.887, -7.257], [-7.681, 0.878, -7.255], [-6.143, 3.542, -7.248], [-3.075, 3.557, -7.243], [-9.238, -1.783, -7.234], [-1.553, 0.903, -7.227], [-10.765, 0.898, -7.229], [-1.545, 0.894, -5.34], [-9.232, -1.778, -5.345], [-10.764, 0.893, -5.342], [-6.148, 3.549, -5.354], [-7.686, 0.885, -5.358], [-3.076, 3.552, -5.35], [-4.613, 0.886, -5.358], [-10.767, -0.886, -4.72], [-7.688, -0.89, -4.726], [-9.225, 1.774, -4.721], [-4.612, -0.888, -4.724], [-6.149, 1.774, -4.726], [-1.54, 4.443, -4.72], [-3.081, 1.778, -4.72], [-10.765, -0.888, -2.836], [-7.69, -0.888, -2.836], [-9.227, 1.776, -2.836], [-4.614, -0.888, -2.836], [-6.152, 1.776, -2.836], [-1.538, 4.44, -2.836], [-3.076, 1.776, -2.836], [-9.227, 0.0, -2.205], [-6.152, 0.0, -2.205], [-7.69, 2.664, -2.205], [-3.076, 0.0, -2.205], [-4.614, 2.664, -2.205], [0.0, 0.0, -2.205], [-1.538, 2.664, -2.205], [-9.227, 0.0, -0.312], [-6.152, 0.0, -0.312], [-7.69, 2.664, -0.312], [-3.076, 0.0, -0.312], [-4.614, 2.664, -0.312], [0.0, 0.0, -0.312], [-1.538, 2.664, -0.312], [-10.765, -0.888, 0.312], [-7.69, -0.888, 0.312], [-9.227, 1.776, 0.312], [-4.614, -0.888, 0.312], [-6.152, 1.776, 0.312], [-1.538, 4.44, 0.312], [-3.076, 1.776, 0.312], [-10.765, -0.888, 2.199], [-7.69, -0.888, 2.199], [-9.227, 1.776, 2.199], [-4.614, -0.888, 2.199], [-6.152, 1.776, 2.199], [-1.538, 4.44, 2.199], [-3.076, 1.776, 2.199], [-1.538, 0.888, 2.83], [-9.227, -1.776, 2.83], [-10.765, 0.888, 2.83], [-6.152, 3.552, 2.83], [-7.69, 0.888, 2.83], [-3.076, 3.552, 2.83], [-4.614, 0.888, 2.83], [-1.54, 0.889, 4.718], [-9.226, -1.774, 4.718], [-10.769, 0.892, 4.72], [-6.15, 3.55, 4.726], [-7.688, 0.889, 4.721], [-3.08, 3.551, 4.725], [-4.613, 0.884, 4.722], [-10.766, -0.886, 5.336], [-7.687, -0.888, 5.347], [-9.227, 1.778, 5.343], [-4.615, -0.888, 5.358], [-6.148, 1.772, 5.351], [-1.546, 4.442, 5.346], [-3.079, 1.772, 5.349], [-10.769, -0.883, 7.212], [-9.229, 1.781, 7.226], [-7.687, -0.89, 7.231], [-6.143, 1.769, 7.236], [-1.552, 4.446, 7.232], [-3.076, 1.773, 7.236], [-4.617, -0.887, 7.254], [-0.013, 0.012, 7.836], [-1.539, 2.665, 7.852], [-9.23, -0.005, 7.847], [-7.674, 2.659, 7.863], [-4.608, 2.659, 7.883], [-6.159, -0.002, 7.886], [-3.087, 0.008, 7.888], [-0.018, 0.022, 9.724], [-1.525, 2.675, 9.725], [-7.662, 2.651, 9.739], [-9.224, 0.008, 9.731], [-4.588, 2.665, 9.764], [-6.162, 0.012, 9.8], [-3.074, 0.02, 9.828], [-9.223, 1.794, 10.289], [-1.529, 4.422, 10.362], [-7.711, -0.914, 10.422], [0.003, 1.82, 10.413], [-4.637, -0.911, 10.43], [-3.05, 1.833, 10.501], [-6.118, 1.796, 10.507], [-9.451, 2.042, 12.123], [-1.671, 4.186, 12.325], [-3.446, -0.025, 12.708], [-6.021, -0.727, 12.662], [-0.459, 0.606, 12.735], [-8.585, -1.447, 12.803], [-5.451, 2.003, 12.962], [-2.669, 2.43, 12.987], [-10.652, 0.461, 12.984], [-7.946, 1.103, 13.107], [-4.373, 3.743, 14.72], [-7.083, 3.111, 14.807], [-1.68, 4.363, 14.679], [-9.777, 2.436, 14.84], [-3.646, 0.998, 15.038], [-6.301, 0.347, 15.063], [-0.954, 1.682, 15.027], [-9.044, -0.28, 15.093], [-10.84, 0.945, 16.837], [-2.755, 2.995, 16.836], [-5.408, 2.289, 16.821], [-8.105, 1.613, 16.861], [-10.076, -1.792, 17.171], [-1.999, 0.206, 17.127], [-4.701, -0.416, 17.179], [-7.384, -1.068, 17.199], [-1.11, 2.174, 18.922], [-3.779, 1.497, 18.919], [-6.468, 0.848, 18.933], [-9.181, 0.185, 18.934], [-0.378, 4.792, 19.27], [-3.047, 4.116, 19.259], [-5.721, 3.425, 19.248], [-8.434, 2.765, 19.254], [-2.148, 0.708, 21.039], [-4.838, 0.038, 21.015], [-7.523, -0.635, 20.998], [-10.22, -1.285, 21.027], [-1.402, 3.274, 21.317], [-4.096, 2.621, 21.338], [-6.789, 1.988, 21.334], [-9.481, 1.31, 21.317]]}}, {"contact_face": "(10-10)", "contact_strains_percent": [3.4, -3.4], "area_angstrom2": 24.6, "formula": "C21Re24Si24", "electron_barrier_eV": 1.14, "hole_barrier_eV": 2.0, "interface_energy_J_per_m2": 1.9, "rough_electron_barrier_at_the_opposite_face_eV": 1.25, "k_mesh": [6, 6, 1], "largest_force_eV_per_angstrom": 0.098, "relaxation_settled": true, "thickest_mixed_layer_angstrom": 0.0, "contact_atoms": 24, "contact_atoms_over_3.6_angstrom_from_the_semiconductors": 16, "structure_from_the_learned_potential": {"lattice_angstrom": [[0.0, 5.327, 0.0], [-4.614, -2.664, 0.0], [0.508, 2.687, 33.898]], "species": ["Re", "Re", "Re", "Re", "Re", "Re", "Re", "Re", "Si", "Si", "Si", "C", "C", "C", "Si", "Si", "Si", "C", "C", "C", "Si", "Si", "Si", "C", "C", "C", "Si", "Si", "Si", "C", "C", "C", "Si", "Si", "Si", "C", "C", "C", "Si", "Si", "Si", "C", "C", "C", "Si", "Si", "Si", "C", "C", "C", "Si", "Si", "Si", "Re", "Re", "Re", "Re", "Re", "Re", "Re", "Re", "Re", "Re", "Re", "Re", "Re", "Re", "Re", "Re"], "cartesian_positions_angstrom": [[-3.012, 3.587, -14.603], [-0.704, 4.926, -14.545], [-3.008, 0.927, -13.787], [-0.7, 2.261, -13.785], [-4.057, 2.985, -12.229], [-1.866, 4.25, -12.224], [-1.762, 1.394, -11.38], [-4.284, 0.436, -11.381], [-1.162, 4.655, -9.878], [-3.308, 1.987, -9.678], [-4.546, -1.196, -9.677], [-1.534, 4.439, -7.956], [-3.085, 1.776, -7.826], [-4.616, -0.899, -7.826], [-1.546, 0.875, -7.248], [-0.014, 3.547, -7.248], [-3.06, 3.558, -7.24], [-1.541, 0.879, -5.354], [-3.064, -1.77, -5.351], [-4.622, 0.889, -5.355], [-4.614, -0.889, -4.727], [-1.537, 4.439, -4.714], [-3.077, 1.774, -4.727], [-4.614, -0.888, -2.836], [-1.538, 4.44, -2.836], [-3.076, 1.776, -2.836], [-3.076, 0.0, -2.205], [0.0, 0.0, -2.205], [-1.538, 2.664, -2.205], [-3.076, 0.0, -0.312], [0.0, 0.0, -0.312], [-1.538, 2.664, -0.312], [-4.614, -0.888, 0.312], [-1.538, 4.44, 0.312], [-3.076, 1.776, 0.312], [-4.614, -0.888, 2.199], [-1.538, 4.44, 2.199], [-3.076, 1.776, 2.199], [-1.538, 0.888, 2.83], [-3.076, -1.776, 2.83], [-4.614, 0.888, 2.83], [-1.535, 0.897, 4.731], [-3.082, -1.772, 4.734], [-4.608, 0.882, 4.729], [-4.618, -0.888, 5.371], [-1.53, 4.442, 5.318], [-3.079, 1.78, 5.348], [-1.528, 4.434, 7.176], [-0.009, 1.755, 7.297], [-3.097, 1.785, 7.242], [-3.032, -0.024, 7.79], [-1.581, 2.707, 7.844], [-0.035, 5.275, 7.976], [-0.114, 2.134, 9.724], [-2.615, 1.148, 9.887], [-0.225, 4.962, 10.52], [-2.434, 3.682, 10.574], [-3.679, 0.314, 12.125], [-1.311, 1.581, 12.132], [-3.628, 2.946, 12.889], [-1.36, 4.307, 12.952], [-0.174, 2.266, 14.529], [-2.508, 0.982, 14.529], [-2.49, 3.619, 15.333], [-0.187, 4.95, 15.331], [-1.342, 1.628, 16.917], [-3.643, 0.292, 16.916], [-3.657, 2.973, 17.724], [-1.326, 4.266, 17.728]]}, "structure_relaxed_in_r2scan": {"lattice_angstrom": [[0.0, 5.327, 0.0], [-4.614, -2.664, 0.0], [0.505, 2.695, 33.965]], "species": ["Re", "Re", "Re", "Re", "Re", "Re", "Re", "Re", "Si", "Si", "Si", "C", "C", "C", "Si", "Si", "Si", "C", "C", "C", "Si", "Si", "Si", "C", "C", "C", "Si", "Si", "Si", "C", "C", "C", "Si", "Si", "Si", "C", "C", "C", "Si", "Si", "Si", "C", "C", "C", "Si", "Si", "Si", "C", "C", "C", "Si", "Si", "Si", "Re", "Re", "Re", "Re", "Re", "Re", "Re", "Re", "Re", "Re", "Re", "Re", "Re", "Re", "Re", "Re"], "cartesian_positions_angstrom": [[-3.023, 3.581, -14.648], [-0.731, 4.922, -14.541], [-3.032, 0.984, -13.766], [-0.664, 2.213, -13.77], [-4.037, 3.003, -12.21], [-1.85, 4.259, -12.267], [-1.77, 1.363, -11.39], [-4.318, 0.449, -11.391], [-1.135, 4.669, -9.873], [-3.299, 1.946, -9.681], [-4.576, -1.168, -9.682], [-1.528, 4.444, -7.952], [-3.085, 1.781, -7.825], [-4.612, -0.9, -7.825], [-1.543, 0.878, -7.247], [-0.011, 3.55, -7.247], [-3.058, 3.56, -7.243], [-1.543, 0.878, -5.349], [-3.067, -1.77, -5.348], [-4.625, 0.888, -5.349], [-4.616, -0.889, -4.729], [-1.54, 4.439, -4.716], [-3.078, 1.775, -4.729], [-4.614, -0.888, -2.836], [-1.538, 4.44, -2.836], [-3.076, 1.776, -2.836], [-3.076, 0.0, -2.205], [0.0, 0.0, -2.205], [-1.538, 2.664, -2.205], [-3.076, 0.0, -0.312], [0.0, 0.0, -0.312], [-1.538, 2.664, -0.312], [-4.614, -0.888, 0.312], [-1.538, 4.44, 0.312], [-3.076, 1.776, 0.312], [-4.614, -0.888, 2.199], [-1.538, 4.44, 2.199], [-3.076, 1.776, 2.199], [-1.538, 0.888, 2.83], [-3.076, -1.776, 2.83], [-4.614, 0.888, 2.83], [-1.535, 0.893, 4.726], [-3.078, -1.775, 4.724], [-4.605, 0.879, 4.725], [-4.614, -0.895, 5.365], [-1.528, 4.438, 5.323], [-3.076, 1.78, 5.346], [-1.527, 4.431, 7.18], [-0.005, 1.753, 7.278], [-3.098, 1.789, 7.234], [-3.033, -0.026, 7.804], [-1.576, 2.697, 7.851], [-0.035, 5.275, 7.994], [-0.124, 2.108, 9.764], [-2.636, 1.136, 9.912], [-0.237, 4.957, 10.556], [-2.417, 3.664, 10.615], [-3.656, 0.274, 12.127], [-1.33, 1.634, 12.161], [-3.652, 2.904, 12.943], [-1.396, 4.335, 13.024], [-0.179, 2.266, 14.56], [-2.53, 0.99, 14.562], [-2.496, 3.608, 15.375], [-0.208, 4.98, 15.383], [-1.347, 1.636, 16.974], [-3.657, 0.286, 16.979], [-3.667, 2.996, 17.804], [-1.321, 4.26, 17.794]]}}, {"contact_face": "(0001)", "contact_strains_percent": [-1.7, -1.7], "area_angstrom2": 57.4, "formula": "C63Re54Si70", "electron_barrier_eV": 1.88, "hole_barrier_eV": 1.26, "interface_energy_J_per_m2": 2.08, "rough_electron_barrier_at_the_opposite_face_eV": 0.82, "k_mesh": [4, 4, 1], "largest_force_eV_per_angstrom": 0.064, "relaxation_settled": true, "thickest_mixed_layer_angstrom": 0.0, "contact_atoms": 54, "contact_atoms_over_3.6_angstrom_from_the_semiconductors": 36, "structure_from_the_learned_potential": {"lattice_angstrom": [[-1.538, 7.991, 0.0], [-6.152, -5.327, 0.0], [2.962, 0.144, 38.229]], "species": ["Re", "Re", "Re", "Re", "Re", "Re", "Re", "Re", "Re", "Re", "Re", "Re", "Re", "Re", "Re", "Re", "Re", "Re", "Si", "Si", "Si", "Si", "Si", "Si", "Si", "C", "C", "C", "C", "C", "C", "C", "Si", "Si", "Si", "Si", "Si", "Si", "Si", "C", "C", "C", "C", "C", "C", "C", "Si", "Si", "Si", "Si", "Si", "Si", "Si", "C", "C", "C", "C", "C", "C", "C", "Si", "Si", "Si", "Si", "Si", "Si", "Si", "C", "C", "C", "C", "C", "C", "C", "Si", "Si", "Si", "Si", "Si", "Si", "Si", "C", "C", "C", "C", "C", "C", "C", "Si", "Si", "Si", "Si", "Si", "Si", "Si", "C", "C", "C", "C", "C", "C", "C", "Si", "Si", "Si", "Si", "Si", "Si", "Si", "C", "C", "C", "C", "C", "C", "C", "Si", "Si", "Si", "Si", "Si", "Si", "Si", "C", "C", "C", "C", "C", "C", "C", "Si", "Si", "Si", "Si", "Si", "Si", "Si", "C", "C", "C", "C", "C", "C", "C", "Si", "Si", "Si", "Si", "Si", "Si", "Si", "Re", "Re", "Re", "Re", "Re", "Re", "Re", "Re", "Re", "Re", "Re", "Re", "Re", "Re", "Re", "Re", "Re", "Re", "Re", "Re", "Re", "Re", "Re", "Re", "Re", "Re", "Re", "Re", "Re", "Re", "Re", "Re", "Re", "Re", "Re", "Re"], "cartesian_positions_angstrom": [[-2.346, 6.503, -16.496], [-1.329, 1.235, -16.487], [-6.438, 2.968, -16.446], [-1.832, 3.854, -16.428], [-5.371, -2.338, -16.431], [-3.366, -0.549, -16.407], [-5.905, 0.31, -16.406], [-4.37, 4.745, -16.402], [-3.899, 2.111, -16.352], [-0.384, -0.001, -14.422], [-1.343, 5.335, -14.32], [-0.728, 2.692, -14.317], [-4.357, -3.604, -14.265], [-2.351, -1.735, -14.245], [-2.819, 0.984, -14.194], [-5.497, 1.759, -14.122], [-3.322, 3.602, -14.005], [-4.864, -0.879, -13.979], [-7.072, 2.904, -12.308], [-2.839, 5.337, -12.273], [-3.079, -0.373, -12.26], [-1.88, 2.414, -12.26], [-5.122, -2.522, -12.236], [-6.204, 0.163, -12.236], [-4.581, 2.783, -12.176], [-7.623, 2.684, -10.447], [-3.048, 5.32, -10.407], [-3.076, -0.06, -10.396], [-1.59, 2.616, -10.395], [-4.676, -2.624, -10.393], [-6.149, 0.019, -10.364], [-4.6, 2.67, -10.334], [-1.491, -0.888, -9.805], [-4.63, 4.474, -9.786], [-1.538, 4.414, -9.764], [-6.172, -3.559, -9.756], [-3.091, 1.732, -9.737], [-4.625, -0.886, -9.728], [-6.144, 1.786, -9.722], [-1.519, -0.886, -7.911], [-4.618, 4.454, -7.9], [-1.537, 4.426, -7.888], [-6.16, -3.556, -7.88], [-3.081, 1.755, -7.868], [-4.617, -0.886, -7.862], [-6.15, 1.777, -7.86], [-3.082, 3.546, -7.248], [-3.067, -1.769, -7.246], [-1.537, 6.209, -7.24], [-6.152, 3.558, -7.237], [-1.535, 0.879, -7.234], [-6.153, -1.783, -7.231], [-4.617, 0.884, -7.216], [-1.537, 0.884, -5.35], [-3.078, 3.55, -5.36], [-6.153, -1.778, -5.349], [-1.539, 6.212, -5.354], [-3.07, -1.775, -5.358], [-4.615, 0.886, -5.339], [-6.15, 3.554, -5.352], [-6.152, -3.553, -4.718], [-1.539, 4.438, -4.72], [-4.612, -0.891, -4.718], [-6.153, 1.776, -4.718], [-1.537, -0.89, -4.718], [-3.075, 1.775, -4.719], [-4.612, 4.44, -4.721], [-6.152, -3.552, -2.836], [-1.538, 4.44, -2.836], [-4.614, -0.888, -2.836], [-6.152, 1.776, -2.836], [-1.538, -0.888, -2.836], [-3.076, 1.776, -2.836], [-4.614, 4.44, -2.836], [-4.614, -2.664, -2.205], [-6.152, 0.0, -2.205], [-3.076, 0.0, -2.205], [-4.614, 2.664, -2.205], [0.0, 0.0, -2.205], [-1.538, 2.664, -2.205], [-3.076, 5.327, -2.205], [-4.614, -2.664, -0.312], [-6.152, 0.0, -0.312], [-3.076, 0.0, -0.312], [-4.614, 2.664, -0.312], [0.0, 0.0, -0.312], [-1.538, 2.664, -0.312], [-3.076, 5.327, -0.312], [-6.152, -3.552, 0.312], [-1.538, 4.44, 0.312], [-4.614, -0.888, 0.312], [-6.152, 1.776, 0.312], [-1.538, -0.888, 0.312], [-3.076, 1.776, 0.312], [-4.614, 4.44, 0.312], [-6.152, -3.552, 2.199], [-1.538, 4.44, 2.199], [-4.614, -0.888, 2.199], [-6.152, 1.776, 2.199], [-1.538, -0.888, 2.199], [-3.076, 1.776, 2.199], [-4.614, 4.44, 2.199], [-1.538, 0.888, 2.83], [-3.076, 3.552, 2.83], [-6.152, -1.776, 2.83], [-1.538, 6.215, 2.83], [-3.076, -1.776, 2.83], [-4.614, 0.888, 2.83], [-6.152, 3.552, 2.83], [-1.537, 0.888, 4.724], [-3.076, 3.55, 4.721], [-6.15, -1.775, 4.727], [-1.54, 6.216, 4.726], [-3.074, -1.773, 4.722], [-4.613, 0.891, 4.725], [-6.153, 3.554, 4.72], [-6.152, -3.553, 5.354], [-1.54, 4.437, 5.351], [-4.609, -0.885, 5.351], [-6.155, 1.78, 5.348], [-1.54, -0.885, 5.358], [-3.073, 1.776, 5.354], [-4.613, 4.441, 5.343], [-4.614, 4.442, 7.222], [-6.157, 1.784, 7.232], [-1.544, 4.438, 7.236], [-4.607, -0.88, 7.237], [-6.151, -3.558, 7.244], [-3.07, 1.779, 7.246], [-1.546, -0.881, 7.254], [-6.154, 0.004, 7.852], [-4.61, -2.662, 7.859], [-4.613, 2.67, 7.858], [-3.085, 5.328, 7.868], [-1.541, 7.984, 7.888], [-1.527, 2.665, 7.882], [-3.08, 0.014, 7.895], [-6.159, 0.004, 9.709], [-4.608, -2.663, 9.736], [-4.611, 2.673, 9.736], [-3.095, 5.325, 9.757], [-1.514, 2.671, 9.783], [-1.544, 7.97, 9.802], [-3.093, 0.027, 9.822], [-1.529, 4.458, 10.417], [-6.132, 1.752, 10.422], [-4.651, -0.879, 10.423], [-4.632, 4.43, 10.421], [-6.101, -3.57, 10.43], [-1.576, -0.91, 10.438], [-3.071, 1.84, 10.439], [-2.986, 0.434, 12.716], [-1.891, 7.56, 12.736], [-0.916, 2.281, 12.773], [-3.96, 5.761, 12.796], [-6.028, 4.054, 12.8], [-3.505, 3.115, 12.806], [-5.558, 1.354, 12.84], [-5.012, -1.28, 12.862], [-1.41, 4.871, 12.865], [-1.922, -0.717, 14.935], [-2.466, 1.92, 14.953], [-6.051, -4.262, 14.952], [-5.022, 2.834, 14.994], [-3.974, -2.505, 14.996], [-2.966, 4.596, 15.001], [-4.484, 0.156, 15.036], [-7.067, 1.071, 15.046], [-6.562, -1.624, 15.069], [-5.528, 1.347, 17.284], [-1.43, 4.901, 17.281], [-5.011, -1.315, 17.277], [-3.473, 3.118, 17.276], [-0.922, 2.227, 17.27], [-6.051, 4.015, 17.281], [-2.955, 0.461, 17.274], [-1.943, 7.574, 17.269], [-3.982, 5.794, 17.272], [-4.487, 0.155, 19.53], [-6.554, -1.619, 19.515], [-3.973, -2.493, 19.522], [-2.448, 1.933, 19.549], [-6.054, -4.268, 19.546], [-5.012, 2.831, 19.511], [-1.932, -0.722, 19.52], [-7.079, 1.053, 19.53], [-2.961, 4.603, 19.541]]}, "structure_relaxed_in_r2scan": {"lattice_angstrom": [[-1.538, 7.991, 0.0], [-6.152, -5.327, 0.0], [2.852, 0.208, 38.279]], "species": ["Re", "Re", "Re", "Re", "Re", "Re", "Re", "Re", "Re", "Re", "Re", "Re", "Re", "Re", "Re", "Re", "Re", "Re", "Si", "Si", "Si", "Si", "Si", "Si", "Si", "C", "C", "C", "C", "C", "C", "C", "Si", "Si", "Si", "Si", "Si", "Si", "Si", "C", "C", "C", "C", "C", "C", "C", "Si", "Si", "Si", "Si", "Si", "Si", "Si", "C", "C", "C", "C", "C", "C", "C", "Si", "Si", "Si", "Si", "Si", "Si", "Si", "C", "C", "C", "C", "C", "C", "C", "Si", "Si", "Si", "Si", "Si", "Si", "Si", "C", "C", "C", "C", "C", "C", "C", "Si", "Si", "Si", "Si", "Si", "Si", "Si", "C", "C", "C", "C", "C", "C", "C", "Si", "Si", "Si", "Si", "Si", "Si", "Si", "C", "C", "C", "C", "C", "C", "C", "Si", "Si", "Si", "Si", "Si", "Si", "Si", "C", "C", "C", "C", "C", "C", "C", "Si", "Si", "Si", "Si", "Si", "Si", "Si", "C", "C", "C", "C", "C", "C", "C", "Si", "Si", "Si", "Si", "Si", "Si", "Si", "Re", "Re", "Re", "Re", "Re", "Re", "Re", "Re", "Re", "Re", "Re", "Re", "Re", "Re", "Re", "Re", "Re", "Re", "Re", "Re", "Re", "Re", "Re", "Re", "Re", "Re", "Re", "Re", "Re", "Re", "Re", "Re", "Re", "Re", "Re", "Re"], "cartesian_positions_angstrom": [[-2.25, 6.495, -16.499], [-1.213, 1.188, -16.525], [-6.357, 2.937, -16.478], [-1.759, 3.825, -16.42], [-5.283, -2.352, -16.442], [-3.293, -0.587, -16.425], [-5.818, 0.263, -16.421], [-4.267, 4.704, -16.418], [-3.789, 2.097, -16.41], [-0.23, -0.001, -14.47], [-1.251, 5.335, -14.322], [-0.643, 2.666, -14.354], [-4.246, -3.596, -14.34], [-2.249, -1.734, -14.294], [-2.722, 0.948, -14.327], [-5.369, 1.759, -14.278], [-3.246, 3.563, -13.904], [-4.781, -0.89, -13.877], [-7.175, 2.854, -12.266], [-2.81, 5.341, -12.291], [-3.009, -0.321, -12.289], [-1.825, 2.339, -12.292], [-5.1, -2.596, -12.242], [-6.119, 0.208, -12.24], [-4.715, 2.89, -12.202], [-7.636, 2.679, -10.4], [-3.038, 5.331, -10.412], [-3.065, -0.048, -10.401], [-1.576, 2.615, -10.408], [-4.67, -2.634, -10.383], [-6.137, 0.031, -10.363], [-4.613, 2.684, -10.35], [-1.5, -0.889, -9.792], [-4.618, 4.476, -9.789], [-1.532, 4.418, -9.786], [-6.169, -3.554, -9.743], [-3.089, 1.748, -9.761], [-4.614, -0.881, -9.752], [-6.14, 1.791, -9.714], [-1.524, -0.885, -7.894], [-4.616, 4.458, -7.896], [-1.534, 4.43, -7.893], [-6.16, -3.552, -7.865], [-3.085, 1.761, -7.876], [-4.616, -0.884, -7.866], [-6.148, 1.78, -7.848], [-3.079, 3.55, -7.258], [-3.07, -1.766, -7.248], [-1.537, 6.211, -7.243], [-6.15, 3.561, -7.238], [-1.54, 0.884, -7.238], [-6.152, -1.776, -7.237], [-4.615, 0.884, -7.224], [-1.539, 0.887, -5.349], [-3.078, 3.551, -5.361], [-6.151, -1.776, -5.348], [-1.541, 6.212, -5.352], [-3.073, -1.773, -5.355], [-4.615, 0.888, -5.341], [-6.15, 3.556, -5.349], [-6.152, -3.551, -4.72], [-1.539, 4.438, -4.722], [-4.612, -0.888, -4.719], [-6.154, 1.777, -4.721], [-1.538, -0.888, -4.72], [-3.076, 1.776, -4.72], [-4.612, 4.442, -4.723], [-6.152, -3.552, -2.836], [-1.538, 4.44, -2.836], [-4.614, -0.888, -2.836], [-6.152, 1.776, -2.836], [-1.538, -0.888, -2.836], [-3.076, 1.776, -2.836], [-4.614, 4.44, -2.836], [-4.614, -2.664, -2.205], [-6.152, 0.0, -2.205], [-3.076, 0.0, -2.205], [-4.614, 2.664, -2.205], [0.0, 0.0, -2.205], [-1.538, 2.664, -2.205], [-3.076, 5.327, -2.205], [-4.614, -2.664, -0.312], [-6.152, 0.0, -0.312], [-3.076, 0.0, -0.312], [-4.614, 2.664, -0.312], [0.0, 0.0, -0.312], [-1.538, 2.664, -0.312], [-3.076, 5.327, -0.312], [-6.152, -3.552, 0.312], [-1.538, 4.44, 0.312], [-4.614, -0.888, 0.312], [-6.152, 1.776, 0.312], [-1.538, -0.888, 0.312], [-3.076, 1.776, 0.312], [-4.614, 4.44, 0.312], [-6.152, -3.552, 2.199], [-1.538, 4.44, 2.199], [-4.614, -0.888, 2.199], [-6.152, 1.776, 2.199], [-1.538, -0.888, 2.199], [-3.076, 1.776, 2.199], [-4.614, 4.44, 2.199], [-1.538, 0.888, 2.83], [-3.076, 3.552, 2.83], [-6.152, -1.776, 2.83], [-1.538, 6.215, 2.83], [-3.076, -1.776, 2.83], [-4.614, 0.888, 2.83], [-6.152, 3.552, 2.83], [-1.538, 0.885, 4.72], [-3.076, 3.548, 4.717], [-6.152, -1.776, 4.724], [-1.539, 6.214, 4.723], [-3.074, -1.777, 4.717], [-4.613, 0.889, 4.722], [-6.154, 3.552, 4.716], [-6.154, -3.555, 5.351], [-1.542, 4.435, 5.353], [-4.61, -0.888, 5.349], [-6.152, 1.778, 5.349], [-1.539, -0.889, 5.355], [-3.072, 1.774, 5.354], [-4.613, 4.437, 5.342], [-4.614, 4.435, 7.217], [-6.151, 1.778, 7.23], [-1.546, 4.434, 7.239], [-4.608, -0.89, 7.23], [-6.152, -3.561, 7.237], [-3.068, 1.775, 7.243], [-1.542, -0.888, 7.245], [-6.152, -0.003, 7.858], [-4.61, -2.673, 7.855], [-4.607, 2.666, 7.865], [-3.092, 5.325, 7.875], [-1.538, 7.98, 7.877], [-1.526, 2.66, 7.887], [-3.079, 0.004, 7.884], [-6.154, -0.005, 9.711], [-4.61, -2.671, 9.728], [-4.606, 2.668, 9.751], [-3.103, 5.327, 9.768], [-1.521, 2.667, 9.799], [-1.531, 7.976, 9.79], [-3.084, 0.007, 9.801], [-1.533, 4.471, 10.436], [-6.128, 1.738, 10.428], [-4.651, -0.897, 10.428], [-4.64, 4.43, 10.44], [-6.104, -3.565, 10.429], [-1.556, -0.898, 10.425], [-3.072, 1.806, 10.433], [-3.036, 0.505, 12.715], [-1.912, 7.575, 12.704], [-0.938, 2.29, 12.797], [-3.976, 5.822, 12.882], [-6.03, 4.099, 12.808], [-3.522, 3.167, 12.876], [-5.58, 1.411, 12.873], [-5.024, -1.251, 12.874], [-1.422, 4.887, 12.88], [-1.933, -0.666, 14.982], [-2.494, 1.963, 14.96], [-6.082, -4.227, 14.916], [-5.049, 2.874, 15.006], [-4.013, -2.469, 14.98], [-2.978, 4.644, 14.984], [-4.503, 0.189, 14.985], [-7.086, 1.106, 14.993], [-6.585, -1.576, 15.088], [-5.556, 1.358, 17.307], [-1.463, 4.928, 17.325], [-5.027, -1.29, 17.309], [-3.49, 3.147, 17.311], [-0.944, 2.236, 17.294], [-6.073, 4.049, 17.321], [-2.999, 0.489, 17.334], [-1.954, 7.593, 17.319], [-4.009, 5.804, 17.296], [-4.514, 0.19, 19.56], [-6.569, -1.585, 19.411], [-3.994, -2.454, 19.55], [-2.462, 1.965, 19.546], [-6.074, -4.235, 19.555], [-5.033, 2.858, 19.454], [-1.962, -0.703, 19.437], [-7.101, 1.092, 19.545], [-2.975, 4.637, 19.565]]}}, {"contact_face": "(10-11)", "contact_strains_percent": [2.9, -4.9], "area_angstrom2": 41.0, "formula": "C36Re41Si41", "electron_barrier_eV": 1.68, "hole_barrier_eV": 1.45, "interface_energy_J_per_m2": 1.69, "rough_electron_barrier_at_the_opposite_face_eV": 0.79, "k_mesh": [6, 4, 1], "largest_force_eV_per_angstrom": 0.111, "relaxation_settled": true, "thickest_mixed_layer_angstrom": 0.5, "contact_atoms": 41, "contact_atoms_over_3.6_angstrom_from_the_semiconductors": 20, "structure_from_the_learned_potential": {"lattice_angstrom": [[0.0, 5.327, 0.0], [-7.689, -2.664, 0.0], [3.166, -1.148, 34.608]], "species": ["Re", "Re", "Re", "Re", "Re", "Re", "Re", "Si", "Re", "Re", "Re", "Re", "Si", "Si", "Si", "Si", "Si", "C", "C", "C", "C", "C", "Si", "Si", "Si", "Si", "Si", "C", "C", "C", "C", "C", "Si", "Si", "Si", "Si", "Si", "C", "C", "C", "C", "C", "Si", "Si", "Si", "Si", "Si", "C", "C", "C", "C", "C", "Si", "Si", "Si", "Si", "Si", "C", "C", "C", "C", "C", "Si", "Si", "Si", "Si", "Si", "C", "C", "C", "C", "C", "Si", "Si", "Si", "Si", "Si", "C", "C", "C", "C", "C", "Si", "Si", "Si", "Si", "Si", "Re", "C", "Re", "Re", "Re", "Re", "Re", "Re", "Re", "Re", "Re", "Re", "Re", "Re", "Re", "Re", "Re", "Re", "Re", "Re", "Re", "Re", "Re", "Re", "Re", "Re", "Re", "Re", "Re", "Re", "Re"], "cartesian_positions_angstrom": [[-2.024, 0.622, -14.0], [-7.166, -1.04, -13.77], [-4.578, -0.293, -13.738], [-1.39, 3.429, -13.609], [-4.008, 2.446, -13.489], [-6.501, 1.591, -13.449], [-0.586, 0.187, -11.827], [-2.461, 1.657, -11.793], [-5.685, -1.78, -11.565], [-2.883, 4.092, -11.479], [-0.026, 2.934, -11.371], [-4.861, 0.841, -11.352], [-3.607, 2.239, -9.828], [-6.396, 1.784, -9.802], [-1.282, 4.335, -9.717], [-7.488, -1.32, -9.697], [-4.53, -0.794, -9.653], [-3.113, 1.829, -7.974], [-6.175, 1.768, -7.884], [-1.522, 4.422, -7.859], [-7.668, -0.942, -7.851], [-4.608, -0.864, -7.801], [-1.564, 0.894, -7.295], [-4.622, 0.919, -7.248], [-7.679, 0.857, -7.231], [-3.066, 3.558, -7.222], [-6.144, -1.801, -7.198], [-1.553, 0.892, -5.385], [-6.148, -1.784, -5.331], [-7.685, 0.877, -5.35], [-3.07, 3.55, -5.346], [-4.611, 0.898, -5.357], [-7.696, -0.895, -4.721], [-4.611, -0.884, -4.717], [-6.15, 1.77, -4.711], [-1.535, 4.442, -4.724], [-3.076, 1.777, -4.718], [-7.69, -0.888, -2.836], [-4.614, -0.888, -2.836], [-6.152, 1.776, -2.836], [-1.538, 4.44, -2.836], [-3.076, 1.776, -2.836], [-6.152, 0.0, -2.205], [-3.076, 0.0, -2.205], [-4.614, 2.664, -2.205], [0.0, 0.0, -2.205], [-1.538, 2.664, -2.205], [-6.152, 0.0, -0.312], [-3.076, 0.0, -0.312], [-4.614, 2.664, -0.312], [0.0, 0.0, -0.312], [-1.538, 2.664, -0.312], [-7.69, -0.888, 0.312], [-4.614, -0.888, 0.312], [-6.152, 1.776, 0.312], [-1.538, 4.44, 0.312], [-3.076, 1.776, 0.312], [-7.69, -0.888, 2.199], [-4.614, -0.888, 2.199], [-6.152, 1.776, 2.199], [-1.538, 4.44, 2.199], [-3.076, 1.776, 2.199], [-1.538, 0.888, 2.83], [-6.152, -1.776, 2.83], [-7.69, 0.888, 2.83], [-3.076, 3.552, 2.83], [-4.614, 0.888, 2.83], [-1.536, 0.877, 4.736], [-6.152, -1.771, 4.715], [-7.699, 0.895, 4.734], [-3.068, 3.556, 4.74], [-4.61, 0.894, 4.714], [-7.689, -0.883, 5.338], [-4.618, -0.88, 5.332], [-6.15, 1.776, 5.332], [-1.539, 4.438, 5.391], [-3.071, 1.772, 5.342], [-0.005, 1.786, 7.199], [-6.142, 1.762, 7.206], [-3.076, 1.769, 7.224], [-4.634, -0.871, 7.206], [-1.546, 4.444, 7.362], [-4.611, 2.674, 7.796], [-7.637, -2.628, 7.864], [-6.175, -0.014, 7.919], [-3.14, 0.016, 7.933], [-1.536, 2.596, 7.932], [-1.475, 4.4, 9.858], [-5.142, 1.775, 9.976], [-4.151, 3.537, 10.147], [-6.855, 2.853, 10.27], [-6.16, 0.066, 10.419], [-3.47, 0.722, 10.424], [-1.118, 1.907, 10.434], [-2.639, 2.959, 12.225], [-5.179, 2.046, 12.234], [-0.082, 3.821, 12.232], [-4.568, -0.577, 12.537], [-1.984, 0.285, 12.542], [-7.135, -1.454, 12.599], [-3.618, 1.386, 14.355], [-6.186, 0.52, 14.373], [-1.079, 2.305, 14.379], [-2.973, 4.121, 14.688], [-5.524, 3.212, 14.683], [-0.408, 5.001, 14.693], [-4.603, -0.11, 16.51], [-7.169, -0.998, 16.482], [-2.045, 0.782, 16.524], [-3.937, 2.594, 16.806], [-6.515, 1.713, 16.824], [-1.393, 3.484, 16.826], [-5.577, -1.63, 18.609], [-0.478, 0.176, 18.621], [-2.992, -0.76, 18.683], [-4.888, 1.054, 18.926], [-7.516, 0.186, 18.922], [-2.382, 1.978, 19.017]]}, "structure_relaxed_in_r2scan": {"lattice_angstrom": [[0.0, 5.327, 0.0], [-7.689, -2.664, 0.0], [2.994, -1.445, 34.72]], "species": ["Re", "Re", "Re", "Re", "Re", "Re", "Re", "Si", "Re", "Re", "Re", "Re", "Si", "Si", "Si", "Si", "Si", "C", "C", "C", "C", "C", "Si", "Si", "Si", "Si", "Si", "C", "C", "C", "C", "C", "Si", "Si", "Si", "Si", "Si", "C", "C", "C", "C", "C", "Si", "Si", "Si", "Si", "Si", "C", "C", "C", "C", "C", "Si", "Si", "Si", "Si", "Si", "C", "C", "C", "C", "C", "Si", "Si", "Si", "Si", "Si", "C", "C", "C", "C", "C", "Si", "Si", "Si", "Si", "Si", "C", "C", "C", "C", "C", "Si", "Si", "Si", "Si", "Si", "Re", "C", "Re", "Re", "Re", "Re", "Re", "Re", "Re", "Re", "Re", "Re", "Re", "Re", "Re", "Re", "Re", "Re", "Re", "Re", "Re", "Re", "Re", "Re", "Re", "Re", "Re", "Re", "Re", "Re", "Re"], "cartesian_positions_angstrom": [[-2.04, 0.626, -13.999], [-7.153, -1.007, -13.748], [-4.555, -0.312, -13.734], [-1.366, 3.481, -13.603], [-4.012, 2.495, -13.462], [-6.508, 1.662, -13.395], [-0.584, 0.19, -11.819], [-2.437, 1.698, -11.805], [-5.674, -1.789, -11.507], [-2.898, 4.11, -11.441], [-0.045, 2.923, -11.352], [-4.862, 0.841, -11.364], [-3.635, 2.244, -9.841], [-6.407, 1.758, -9.806], [-1.289, 4.34, -9.721], [-7.494, -1.311, -9.69], [-4.508, -0.747, -9.647], [-3.121, 1.83, -7.974], [-6.181, 1.766, -7.881], [-1.519, 4.416, -7.859], [-7.663, -0.945, -7.848], [-4.603, -0.868, -7.803], [-1.561, 0.888, -7.303], [-4.625, 0.917, -7.251], [-7.68, 0.858, -7.231], [-3.064, 3.558, -7.227], [-6.144, -1.804, -7.201], [-1.556, 0.891, -5.383], [-6.146, -1.784, -5.327], [-7.686, 0.877, -5.344], [-3.071, 3.55, -5.344], [-4.613, 0.899, -5.354], [-7.697, -0.895, -4.724], [-4.61, -0.884, -4.72], [-6.15, 1.77, -4.713], [-1.537, 4.441, -4.728], [-3.077, 1.777, -4.72], [-7.69, -0.888, -2.836], [-4.614, -0.888, -2.836], [-6.152, 1.776, -2.836], [-1.538, 4.44, -2.836], [-3.076, 1.776, -2.836], [-6.152, 0.0, -2.205], [-3.076, 0.0, -2.205], [-4.614, 2.664, -2.205], [0.0, 0.0, -2.205], [-1.538, 2.664, -2.205], [-6.152, 0.0, -0.312], [-3.076, 0.0, -0.312], [-4.614, 2.664, -0.312], [0.0, 0.0, -0.312], [-1.538, 2.664, -0.312], [-7.69, -0.888, 0.312], [-4.614, -0.888, 0.312], [-6.152, 1.776, 0.312], [-1.538, 4.44, 0.312], [-3.076, 1.776, 0.312], [-7.69, -0.888, 2.199], [-4.614, -0.888, 2.199], [-6.152, 1.776, 2.199], [-1.538, 4.44, 2.199], [-3.076, 1.776, 2.199], [-1.538, 0.888, 2.83], [-6.152, -1.776, 2.83], [-7.69, 0.888, 2.83], [-3.076, 3.552, 2.83], [-4.614, 0.888, 2.83], [-1.528, 0.889, 4.729], [-6.143, -1.767, 4.707], [-7.686, 0.907, 4.74], [-3.061, 3.569, 4.729], [-4.604, 0.906, 4.699], [-7.675, -0.876, 5.335], [-4.614, -0.863, 5.324], [-6.13, 1.788, 5.359], [-1.532, 4.45, 5.389], [-3.068, 1.787, 5.33], [0.026, 1.794, 7.19], [-6.091, 1.786, 7.239], [-3.063, 1.799, 7.188], [-4.627, -0.841, 7.174], [-1.535, 4.453, 7.372], [-4.551, 2.742, 7.858], [-7.584, -2.602, 7.87], [-6.151, 0.001, 7.936], [-3.176, 0.07, 7.897], [-1.52, 2.559, 7.912], [-1.518, 4.481, 9.649], [-5.258, 1.641, 10.142], [-4.184, 3.332, 10.275], [-7.002, 2.688, 10.383], [-6.203, -0.107, 10.485], [-3.488, 0.576, 10.488], [-1.248, 2.065, 10.441], [-2.736, 2.826, 12.392], [-5.246, 1.844, 12.329], [-0.202, 3.7, 12.305], [-4.672, -0.74, 12.677], [-2.061, 0.202, 12.614], [-7.217, -1.549, 12.667], [-3.682, 1.179, 14.47], [-6.279, 0.424, 14.483], [-1.156, 2.187, 14.468], [-3.094, 3.953, 14.837], [-5.62, 3.036, 14.746], [-0.541, 4.876, 14.777], [-4.737, -0.287, 16.639], [-7.272, -1.21, 16.536], [-2.151, 0.579, 16.671], [-4.067, 2.397, 16.909], [-6.664, 1.552, 16.932], [-1.511, 3.284, 16.95], [-5.702, -1.833, 18.734], [-0.609, -0.037, 18.731], [-3.131, -1.018, 18.817], [-5.048, 0.854, 19.058], [-7.679, -0.048, 19.0], [-2.558, 1.746, 19.16]]}}], "notes_on_the_results": {"notes": ["the search could add or remove atoms at the chemical potentials given, as if from a reservoir, and the interface energy includes what that gained; had the two crystals been their only source, with pure elements left over, the same cells would give 2.17 J/m², or less if those elements reacted in turn"]}, "run_times": ["structure search with the learned potential PET-MAD, 5 runs (69 to 191 atoms): 416 to 951 s each on 16 vCPUs (AMD EPYC).", "r²SCAN relaxation in our DFT code, 4 runs (69 to 191 atoms): 85 to 536 s each on 16 vCPUs (AMD EPYC).", "r²SCAN single point in our DFT code (191 atoms): 1,052 s on 16 vCPUs (AMD EPYC).", "r²SCAN single point in our DFT code, 3 runs (69 to 187 atoms): 60 to 215 s each on 16 vCPUs (AMD EPYC)."]}